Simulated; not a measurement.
{"film": "amorphous Ga–Zn oxide (Ga:Zn = 5:1)", "defect": "none", "method": "Plane-wave PAW DFT in VASP 6.6.1, with the potentials In_d, Ga_d_GW, Zn, O and H, at 450 eV, in a periodic amorphous cell of about 72 metal atoms, made self-consistent at the one k-point (¼, ¼, ¼). Each run begins with a rough one in PBEsol, which in a charged cell gives a BRMIX warning, as it starts from neutral atoms. Every run is a single point at a structure that r²SCAN relaxed in our DFT code, in a cell that a learned potential had quenched. r²SCAN and LAK are meta-GGAs, and HSE06 is a screened hybrid. A shift is a core electron's binding energy, as XPS sees it, less its element's mean in the perfect cell. An initial-state shift has no hole, and is that of the depth of r²SCAN's 1s level, for the metals too. A shift with the hole comes from the cost in total energy of taking an electron from one atom's O 1s, In 3d, Ga 2p or Zn 2p shell and out of the cell, while the valence electrons relax, without spin, and the atoms and the other core electrons are held. That cost less the 1s level's depth is set against its mean over eight O, or two atoms of that metal, drawn at random from the perfect cell, and the difference is added to the initial-state shift. So a cell's drawn atoms of one element have the same mean shift in every method, and the methods' agreement on the metals is partly by construction. The crystals were relaxed in r²SCAN in VASP, and then run likewise. In, Ga and Zn count as bonded to O within 2.65, 2.35 and 2.5 Å, and to H within 2.45, 2.2 and 2.25, and H to O within 1.3.", "film's_making": "The film is modelled by 8 cubic, periodic and stoichiometric cells of 174 atoms, with no surface and no hydrogen of their own. A learned potential cooled each from a melt, at 10 K/ps from 1,900 to 700 K, at no pressure. r²SCAN relaxed the cells to zero pressure, though a cube keeps a shear stress of about 1 GPa, and aged them: it put a vacancy (neutral, and +2) or a proton at each O, or a hydride beside each metal atom, relaxed, undid that and relaxed again, and kept any form that was over 0.04 eV lower with no O–O or metal–metal bond. A wider search can still find lower ones. A sputtered or ALD film isn't made so, and its structure may differ.", "known_errors": "An initial-state shift can have the wrong sign beside a defect: in our first 450 or so defects, r²SCAN's hole added 0.4 to 1.0 eV at a hydroxyl, and took 0.3 to 1.0 eV from a metal with trapped electrons, 0.2 ± 0.1 from a hydride's metal and 0.1 ± 0.2 from an O beside a vacancy. Beside a charged defect that was alone, with no free carriers, the shifts would be roughly 0.2 eV higher for each positive charge and lower for each negative one, which can be 100% of them, and that isn't added. The few drawn atoms leave the zero of the shifts with a hole unsure by about 0.04 eV, or 8% of a shift of 0.5 eV. In five defects' cells, a cutoff of 600 eV or four k-points moved r²SCAN's shifts by at most 0.01 eV, or 2% of their mean size. Between gases, such shifts were within about 5% of those of PySCF with all electrons, though each metal had only two or three gases. No larger cell was tried, and no second code has repeated a film.", "lab_check": "Against hydroxyls' measured O 1s shifts in eight crystalline hydroxides and oxyhydroxides, r²SCAN's were 14% (0.16 eV) off on average, mostly too small, which passes our bar of 25%. LAK's and HSE06's were 12% off. In amorphous InGaZnO₄, ZnGa₂O₄ and ZnAl₂O₄, seven separations of O 1s from a metal's line, less the same in that metal's own oxide, were 92% (0.23 eV) off in r²SCAN, which misses that bar, though the sources themselves scatter by 0.1 to 0.3 eV. The shifts of metal–metal bonds in GaSe and InSe had the right sign and were 33% too small, but are too few for a test. No shift at a vacancy or a hydride was checked.", "series": "XPS shifts: perfect cells of amorphous Ga–Zn oxide (Ga:Zn = 5:1)", "cell": {"name": "cell 7", "atoms": "Ga60 Zn12 O102", "side_Å": 12.86, "film's_density_g/cm³": 5.2}, "atoms": [{"line": "Ga 2p of atom 23", "neighbours": "O at 1.87, 1.91, 1.93, 1.97 and 1.98 Å; nearest metal Ga at 2.82 Å", "initial-state_shift_in_r²SCAN_eV": 0.1, "shift_with_the_hole_eV": {"r²SCAN": 0.1, "LAK": 0.09, "HSE06": 0.09}}, {"line": "Ga 2p of atom 37", "neighbours": "O at 1.88, 1.90, 1.94, 1.96 and 2.05 Å; nearest metal Ga at 2.92 Å", "initial-state_shift_in_r²SCAN_eV": 0.06, "shift_with_the_hole_eV": {"r²SCAN": 0.06, "LAK": 0.07, "HSE06": 0.06}}, {"line": "Zn 2p of atom 60", "neighbours": "O at 2.02, 2.03, 2.04, 2.07 and 2.16 Å; nearest metal Ga at 2.92 Å", "initial-state_shift_in_r²SCAN_eV": -0.07, "shift_with_the_hole_eV": {"r²SCAN": 0.0, "LAK": 0.01, "HSE06": 0.0}}, {"line": "Zn 2p of atom 67", "neighbours": "O at 1.92, 1.95, 1.98 and 2.04 Å; nearest metal Ga at 2.90 Å", "initial-state_shift_in_r²SCAN_eV": 0.2, "shift_with_the_hole_eV": {"r²SCAN": 0.13, "LAK": 0.12, "HSE06": 0.13}}, {"line": "O 1s of atom 76", "neighbours_(and_how_many_O_each_metal_has)": "Ga at 1.83 Å (4 O), Ga at 1.83 Å (4 O), Ga at 1.98 Å (5 O)", "initial-state_shift_in_r²SCAN_eV": 0.3, "shift_with_the_hole_eV": {"r²SCAN": 0.34, "LAK": 0.34, "HSE06": 0.36}}, {"line": "O 1s of atom 94", "neighbours_(and_how_many_O_each_metal_has)": "Ga at 1.80 Å (4 O), Ga at 1.92 Å (6 O), Zn at 1.95 Å (4 O)", "initial-state_shift_in_r²SCAN_eV": -0.33, "shift_with_the_hole_eV": {"r²SCAN": -0.34, "LAK": -0.35, "HSE06": -0.36}}, {"line": "O 1s of atom 103", "neighbours_(and_how_many_O_each_metal_has)": "Ga at 1.86 Å (4 O), Ga at 1.86 Å (4 O), Ga at 1.90 Å (4 O)", "initial-state_shift_in_r²SCAN_eV": 0.11, "shift_with_the_hole_eV": {"r²SCAN": 0.18, "LAK": 0.2, "HSE06": 0.19}}, {"line": "O 1s of atom 110", "neighbours_(and_how_many_O_each_metal_has)": "Ga at 1.83 Å (4 O), Ga at 1.90 Å (4 O), Zn at 1.95 Å (4 O)", "initial-state_shift_in_r²SCAN_eV": -0.13, "shift_with_the_hole_eV": {"r²SCAN": -0.18, "LAK": -0.18, "HSE06": -0.19}}, {"line": "O 1s of atom 115", "neighbours_(and_how_many_O_each_metal_has)": "Ga at 1.83 Å (4 O), Ga at 1.96 Å (5 O), Ga at 1.97 Å (5 O)", "initial-state_shift_in_r²SCAN_eV": -0.35, "shift_with_the_hole_eV": {"r²SCAN": -0.46, "LAK": -0.47, "HSE06": -0.46}}, {"line": "O 1s of atom 126", "neighbours_(and_how_many_O_each_metal_has)": "Ga at 1.82 Å (4 O), Ga at 1.91 Å (5 O), Ga at 2.01 Å (6 O)", "initial-state_shift_in_r²SCAN_eV": -0.52, "shift_with_the_hole_eV": {"r²SCAN": -0.55, "LAK": -0.54, "HSE06": -0.55}}, {"line": "O 1s of atom 167", "neighbours_(and_how_many_O_each_metal_has)": "Ga at 1.80 Å (4 O), Ga at 1.83 Å (4 O), Zn at 2.03 Å (5 O)", "initial-state_shift_in_r²SCAN_eV": -0.46, "shift_with_the_hole_eV": {"r²SCAN": -0.44, "LAK": -0.46, "HSE06": -0.44}}, {"line": "O 1s of atom 170", "neighbours_(and_how_many_O_each_metal_has)": "Ga at 1.80 Å (4 O), Ga at 1.82 Å (4 O), Zn at 1.97 Å (5 O)", "initial-state_shift_in_r²SCAN_eV": -0.43, "shift_with_the_hole_eV": {"r²SCAN": -0.35, "LAK": -0.34, "HSE06": -0.35}}], "initial-state_shifts_of_all_its_atoms_in_r²SCAN_eV": {"Ga": {"atoms": 60, "standard_deviation": 0.26, "least": -0.59, "most": 0.52, "mean_by_neighbours,_where_three_or_more_have_them": {"the 41 with 4 O": 0.01, "the 16 with 5 O": 0.06, "the 3 with 6 O": -0.41}}, "Zn": {"atoms": 12, "standard_deviation": 0.25, "least": -0.27, "most": 0.69, "mean_by_neighbours,_where_three_or_more_have_them": {"the 8 with 4 O": 0.05, "the 4 with 5 O": -0.09}}, "O": {"atoms": 102, "standard_deviation": 0.38, "least": -0.71, "most": 0.88, "mean_by_neighbours,_where_three_or_more_have_them": {"the 39 with Ga2Zn": -0.11, "the 51 with Ga3": 0.1, "the 7 with Ga3Zn": 0.12}}}, "mean_binding_energy_of_O_1s_less_a_metal_line's,_less_the_same_in_its_crystalline_oxide_eV": {"Ga 2p, against β-Ga₂O₃": {"r²SCAN": 0.01, "LAK": -0.01, "HSE06": -0.01}, "Zn 2p, against ZnO": {"r²SCAN": -0.02, "LAK": -0.02, "HSE06": 0.01}}, "mean_seconds_for_one_hole_on_16_vCPUs,_with_the_last_two_starting_from_r²SCAN's_orbitals": {"the start in PBEsol": 267, "r²SCAN": 348, "LAK": 343, "HSE06": 3058}, "run_times": ["r²SCAN ground state, with core levels and field gradients, in VASP (174 atoms): 826 s on 16 vCPUs (AMD EPYC).", "single points with a core hole in r²SCAN, then LAK, then HSE06, in VASP, 12 runs (174 atoms): 2,779 to 5,905 s each on 16 vCPUs (AMD EPYC, Intel Xeon).", "LAK ground state, with core levels and field gradients, in VASP (174 atoms): 458 s on 16 vCPUs (Intel Xeon).", "HSE06 ground state, with core levels and field gradients, in VASP (174 atoms): 3,705 s on 16 vCPUs (AMD EPYC)."]}